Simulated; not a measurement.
{"formula": "Si", "space_group": "Fd-3m", "property": "the optical frequencies, with the atoms that move in each", "method": {"name": "lattice dynamics at Γ, starting from the crystal as relaxed in OFR2", "program": "VASP 6.6.1", "run_in": "OFR2", "as_run": ["VASP calculated the vibrations at Γ from displacements in OFR2, for the relaxed crystal."], "in_general": "The harmonic frequencies at the zone centre of the primitive cell are calculated in the ground state's own method and magnetic order, for a metal or an insulator. They leave out the longitudinal shift, anharmonicity and the rest of the zone, so they can't show that a crystal is stable. Against 15 or more crystals' measurements, r²SCAN's and HSE06's highest frequency was typically 2 or 3% off, more if soft. Our DFT code gives the force constants, or VASP the forces on displaced atoms, from which our own scripts take them. The scripts impose the crystal's symmetry and the acoustic sum rule, and find the modes."}, "notes": ["VASP calculated the vibrations at Γ from displacements in OFR2, for the relaxed crystal."], "structure": {"origin_choice": 2, "cell": {"a": 5.429}, "sites": [["Si", "8a", 0.125, 0.125, 0.125]], "relaxed_in": "OFR2", "starting_structure": "a measured one from the Crystallography Open Database"}, "values": {"lowest_optical_vibration_at_Γ_in_cm⁻¹": 514, "highest_vibration_at_Γ_without_the_longitudinal_shift_in_cm⁻¹": 514}, "notes_on_the_results": {"notes": ["Optical vibrations at Γ in cm⁻¹: 514 (×3).", "The root mean square of all the frequencies at Γ, with the three acoustic ones as zero, is 363 cm⁻¹."]}, "run_times": {"this_calculation": ["VASP, OFR2 forces in one displaced cell for Γ phonons (2 atoms, 7×7×7 k-mesh): 17 s on 16 vCPUs (AMD EPYC)."]}}